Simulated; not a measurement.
{"material": "Os(0001) on Mo-ended Mo₃Si(110) (A15 structure)", "family": "metal films on silicides and a germanide", "design": {"metal": "Os(0001)", "substrate": "Mo3Si(110):Mo"}, "interface": "Os(0001) on Mo-ended Mo₃Si(110) (A15 structure)", "metal_structure": "hcp", "model": "A clean film on a clean face, at 0 K. It is strained to a common cell with at least six of its atoms to a layer, and never to a smaller one or a multiple of that, even where the two lattices match, so it usually meets the face at many different sites. The work of adhesion is the work to part them, or twice the metal's surface energy if that is less. The contact angle follows from it by the Young–Dupré equation.", "method": "r²SCAN+rVV10 with PAW at 450 eV, in the DFT code. The learned potential PET-MAD searched for the face's reconstruction and the film's placing, and DFT relaxed the lowest that it found, with the ceramic's lower half held and the film's outer layers rigid. There is no dipole correction. Each material's crystal and surface energy, and an insulator's band edges, were calculated once beforehand, and aren't among this design's timed runs.", "check_against_measurements": {"summary": "No measurement of wetting was found for these crystals, so the values are unchecked. On insulating oxides and halides, the same method's changes were 0.73 J/m² off, against 0.84 for predicting none.", "properties": {}}, "warnings": ["This face's ending names its highest atoms, or an ionic crystal's highest cation, which needn't make up its whole outer plane."], "work_of_adhesion_J_per_m2": 5.12, "work_to_part_J_per_m2": 5.12, "work_to_part_before_sides_relax_J_per_m2": 6.86, "work_to_part_by_PET_MAD_J_per_m2": 4.67, "given_back_as_sides_relax_J_per_m2": {"film": 1.44, "ceramic": 0.3}, "contact_angle_degrees": 66, "metal_surface_energy_J_per_m2": 3.64, "ceramic_surface_energy_mean_of_both_faces_J_per_m2": 3.19, "first_layer_above_highest_ceramic_atom_angstrom": 1.82, "first_layer_to_nearest_ceramic_atom": {"Os–Mo": {"least_angstrom": 2.35, "mean_angstrom": 2.6, "film_atoms": 10, "film_atoms_near_the_least": 6, "near_means_within_angstrom": 0.35}, "Os–Si": {"least_angstrom": 4.44, "mean_angstrom": 4.71, "film_atoms": 10, "film_atoms_near_the_least": 6, "near_means_within_angstrom": 0.35}}, "in_the_top_angstrom_of_a_cell_of_the_bare_face": "4 Mo", "area_angstrom2": 67.2, "film_principal_strains": [0.0307, 0.0098], "angle_as_laid_between_film_shortest_in_plane_bond_and_face_shortest_repeat_degrees": 29.5, "k_mesh": [5, 2, 1], "crystals": ["Mo₃Si is indexed in Pm-3n, with a = 4.874 Å, as DFT relaxed it. It started from the Crystallography Open Database's entry 1539541, which PET-MAD relaxed first."], "structure_relaxed_by_PET_MAD": {"cell_angstrom": [[0.0, -4.874, 0.0], [13.786, 0.0, 0.0], [0.0, 0.0, 28.572]], "elements": ["Mo", "Mo", "Mo", "Mo", "Mo", "Mo", "Mo", "Mo", "Mo", "Mo", "Mo", "Mo", "Si", "Si", "Si", "Si", "Mo", "Mo", "Mo", "Mo", "Mo", "Mo", "Mo", "Mo", "Mo", "Mo", "Mo", "Mo", "Si", "Si", "Si", "Si", "Mo", "Mo", "Mo", "Mo", "Mo", "Mo", "Mo", "Mo", "Mo", "Mo", "Mo", "Mo", "Si", "Si", "Si", "Si", "Os", "Os", "Os", "Os", "Os", "Os", "Os", "Os", "Os", "Os", "Os", "Os", "Os", "Os", "Os", "Os", "Os", "Os", "Os", "Os", "Os", "Os", "Os", "Os", "Os", "Os", "Os", "Os", "Os", "Os", "Os", "Os", "Os", "Os", "Os", "Os", "Os", "Os", "Os", "Os"], "positions_angstrom": [[10.952, -2.439, 14.616], [4.262, -2.455, 14.702], [13.17, -0.003, 14.617], [6.072, -0.018, 14.703], [8.561, -1.218, 13.961], [1.785, -1.208, 13.959], [8.554, -3.645, 13.959], [1.776, -3.654, 13.961], [12.934, -2.439, 13.105], [6.033, -2.442, 13.055], [11.191, -4.878, 13.103], [4.306, -4.88, 13.053], [13.814, 0.001, 12.153], [6.899, -0.0, 12.171], [10.313, -2.436, 12.151], [3.44, -2.437, 12.169], [7.754, -2.436, 11.33], [0.865, -2.436, 11.349], [9.472, -4.872, 11.348], [2.584, -4.873, 11.329], [12.063, -1.219, 10.478], [5.17, -1.219, 10.47], [12.064, -3.657, 10.478], [5.171, -3.657, 10.47], [9.478, -2.437, 9.588], [2.585, -2.437, 9.588], [7.755, 0.0, 9.588], [0.862, 0.0, 9.588], [10.339, -4.874, 8.712], [3.446, -4.874, 8.712], [6.894, -2.437, 8.712], [0.001, -2.437, 8.712], [11.294, -2.437, 7.866], [4.4, -2.437, 7.866], [12.832, -4.874, 7.866], [5.939, -4.874, 7.866], [8.616, -1.219, 7.016], [1.723, -1.219, 7.016], [8.616, -3.656, 7.016], [1.724, -3.656, 7.016], [13.009, -2.438, 6.063], [6.116, -2.438, 6.063], [11.116, 0.0, 6.063], [4.223, 0.0, 6.063], [13.702, -0.001, 5.5], [6.809, -0.001, 5.5], [10.423, -2.437, 5.5], [3.53, -2.437, 5.5], [1.599, -4.819, 16.563], [0.172, -7.277, 16.045], [4.284, -4.76, 16.526], [2.753, -7.224, 16.588], [7.586, -4.788, 16.586], [6.052, -7.197, 16.526], [10.167, -4.839, 16.042], [8.738, -7.256, 16.563], [12.683, -4.756, 16.914], [11.44, -7.191, 16.913], [3.069, -5.639, 18.729], [1.69, -8.081, 18.792], [5.856, -5.615, 18.649], [4.482, -8.052, 18.649], [8.648, -5.645, 18.793], [7.268, -8.076, 18.729], [11.307, -5.606, 18.871], [9.956, -8.114, 18.8], [0.38, -5.677, 18.799], [12.816, -8.044, 18.87], [1.721, -4.819, 20.916], [0.342, -7.256, 20.916], [4.478, -4.819, 20.916], [3.1, -7.256, 20.916], [7.235, -4.819, 20.916], [5.857, -7.256, 20.916], [9.993, -4.819, 20.916], [8.614, -7.256, 20.916], [12.75, -4.819, 20.916], [11.371, -7.256, 20.916], [3.1, -5.631, 23.072], [1.721, -8.068, 23.072], [5.857, -5.631, 23.072], [4.478, -8.068, 23.072], [8.614, -5.631, 23.072], [7.235, -8.068, 23.072], [11.371, -5.631, 23.072], [9.993, -8.068, 23.072], [0.342, -5.631, 23.072], [12.75, -8.068, 23.072]]}, "structure_relaxed_by_DFT": {"cell_angstrom": [[0.0, -4.874, 0.0], [13.786, 0.0, 0.0], [0.0, 0.0, 28.572]], "elements": ["Mo", "Mo", "Mo", "Mo", "Mo", "Mo", "Mo", "Mo", "Mo", "Mo", "Mo", "Mo", "Si", "Si", "Si", "Si", "Mo", "Mo", "Mo", "Mo", "Mo", "Mo", "Mo", "Mo", "Mo", "Mo", "Mo", "Mo", "Si", "Si", "Si", "Si", "Mo", "Mo", "Mo", "Mo", "Mo", "Mo", "Mo", "Mo", "Mo", "Mo", "Mo", "Mo", "Si", "Si", "Si", "Si", "Os", "Os", "Os", "Os", "Os", "Os", "Os", "Os", "Os", "Os", "Os", "Os", "Os", "Os", "Os", "Os", "Os", "Os", "Os", "Os", "Os", "Os", "Os", "Os", "Os", "Os", "Os", "Os", "Os", "Os", "Os", "Os", "Os", "Os", "Os", "Os", "Os", "Os", "Os", "Os"], "positions_angstrom": [[10.967, -2.439, 14.55], [4.288, -2.433, 14.669], [13.158, -0.001, 14.55], [6.051, 0.004, 14.669], [8.567, -1.228, 13.948], [1.77, -1.227, 13.964], [8.569, -3.664, 13.964], [1.773, -3.665, 13.949], [12.962, -2.446, 13.08], [6.04, -2.439, 13.032], [11.164, -4.883, 13.08], [4.298, -4.876, 13.033], [13.813, -0.004, 12.116], [6.905, -0.001, 12.161], [10.312, -2.441, 12.116], [3.434, -2.438, 12.161], [7.756, -2.438, 11.317], [0.873, -2.439, 11.319], [9.467, -4.876, 11.319], [2.583, -4.875, 11.318], [12.065, -1.22, 10.465], [5.171, -1.222, 10.454], [12.06, -3.657, 10.466], [5.168, -3.66, 10.454], [9.478, -2.437, 9.588], [2.585, -2.437, 9.588], [7.755, 0.0, 9.588], [0.862, 0.0, 9.588], [10.339, -4.874, 8.712], [3.446, -4.874, 8.712], [6.894, -2.437, 8.712], [0.001, -2.437, 8.712], [11.294, -2.437, 7.866], [4.4, -2.437, 7.866], [12.832, -4.874, 7.866], [5.939, -4.874, 7.866], [8.616, -1.219, 7.016], [1.723, -1.219, 7.016], [8.616, -3.656, 7.016], [1.724, -3.656, 7.016], [13.009, -2.438, 6.063], [6.116, -2.438, 6.063], [11.116, 0.0, 6.063], [4.223, 0.0, 6.063], [13.702, -0.001, 5.5], [6.809, -0.001, 5.5], [10.423, -2.437, 5.5], [3.53, -2.437, 5.5], [1.593, -4.8, 16.508], [0.192, -7.3, 16.073], [4.276, -4.731, 16.472], [2.766, -7.192, 16.549], [7.573, -4.755, 16.549], [6.062, -7.168, 16.473], [10.146, -4.864, 16.072], [8.744, -7.238, 16.508], [12.671, -4.741, 16.847], [11.452, -7.178, 16.847], [3.066, -5.624, 18.668], [1.675, -8.068, 18.734], [5.855, -5.598, 18.617], [4.481, -8.035, 18.618], [8.662, -5.631, 18.734], [7.271, -8.061, 18.668], [11.325, -5.602, 18.817], [9.966, -8.08, 18.749], [0.371, -5.643, 18.748], [12.797, -8.039, 18.817], [1.721, -4.801, 20.83], [0.343, -7.238, 20.83], [4.479, -4.801, 20.83], [3.1, -7.238, 20.83], [7.236, -4.801, 20.83], [5.857, -7.238, 20.83], [9.993, -4.801, 20.83], [8.614, -7.238, 20.83], [12.75, -4.801, 20.83], [11.372, -7.238, 20.83], [3.1, -5.613, 22.985], [1.721, -8.05, 22.985], [5.857, -5.613, 22.985], [4.479, -8.05, 22.985], [8.614, -5.613, 22.985], [7.236, -8.05, 22.985], [11.372, -5.613, 22.985], [9.993, -8.05, 22.985], [0.343, -5.613, 22.985], [12.75, -8.05, 22.985]]}, "run_times": ["search of a film's placings with PET-MAD (88 atoms): 105 s on 16 vCPUs (AMD EPYC).", "r²SCAN+rVV10 relaxation of a slab, 5 runs (40 to 88 atoms): 94 to 447 s each on 16 vCPUs (AMD EPYC, Intel Xeon)."]}